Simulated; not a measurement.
{"formula": "Au10Zn2Bi", "space_group": "Fmmm", "property": "electric field gradients and quadrupole couplings", "method": {"name": "r²SCAN", "program": "dft", "known_error": "These runs use's own PAW data, which differ from the ground state's."}, "notes": ["Spin–orbit coupling is left out, which can move the gradients at and beside Au and Bi. In our tests it moved some heavy elements' by next to nothing, and Bi's in Bi₂Se₃ by over half."], "caution": "Some of these results are doubtful; see the notes after them.", "values": {"sites": {"Au1": {"Vzz_1e21_V_per_m2": -17.5, "asymmetry": 0.32, "isotope": "197Au", "quadrupole_coupling_size_MHz": 232, "highest_NQR_line_MHz": 118}, "Au2": {"Vzz_1e21_V_per_m2": -16.3, "asymmetry": 0.32, "isotope": "197Au", "quadrupole_coupling_size_MHz": 216, "highest_NQR_line_MHz": 110}, "Au3": {"Vzz_1e21_V_per_m2": -11.1, "asymmetry": 0.5, "isotope": "197Au", "quadrupole_coupling_size_MHz": 146, "highest_NQR_line_MHz": 76.2}, "Zn": {"Vzz_1e21_V_per_m2": 5.48, "asymmetry": 0.41, "isotope": "67Zn", "quadrupole_coupling_size_MHz": 16.2, "highest_NQR_line_MHz": 4.71}, "Bi": {"Vzz_1e21_V_per_m2": 22.4, "asymmetry": 0.8, "Vzz_axis": "along a", "isotope": "209Bi", "quadrupole_coupling_size_MHz": 228, "highest_NQR_line_MHz": 36.0}}}, "structure": {"cell": {"a": 5.611, "b": 12.748, "c": 13.426}, "sites": [["Au", "8d", 0.25, 0, 0.25], ["Au", "16m", 0, 0.1122, 0.3958], ["Au", "16m", 0, 0.176, 0.1635], ["Zn", "8e", 0.25, 0.25, 0], ["Bi", "4a", 0, 0, 0]], "relaxed_in": "r²SCAN", "starting_structure": "a calculated one from the Alexandria database"}, "ground_state": {"method": "r²SCAN", "program": "dft", "energy_above_hull_meV_per_atom": 68, "magnetic_order": "none"}, "notes_on_the_results": {"notes": ["The gradients are for atoms at rest. Vzz is the tensor's principal value of largest size. A coupling is the size of eQVzz/h, for the isotope's tabulated quadrupole moment Q (Stone, IAEA, INDC(NDS)-0833, 2021, and for Bi arXiv:2503.19488). A site's number counts its element's sites in the structure's order.", "At Bi, a coarser mesh of k-points changes the gradient by 15%.", "By Löwdin's projections in the DFT code, Bi's p orbital along the axis of Vzz holds 1.05 electrons, and the two across it 1.13 each on average. These counts move charge from anions to cations, so they compare only between sites with like neighbours, and to about 0.03 electron. In our tests an imbalance of under 0.2 electron followed the gradient poorly.", "The gradient at Au1, Au2 and Au3 is less sure than the known error says. Those of linear gold(I) were 11 to 38% too small, and those of square-planar gold(III) up to 1.9 mm/s off, most of all where the measured one is near zero.", "At Au1, Au2, Au3 and Zn, a coarser mesh of k-points may change the gradient by up to a quarter, or by 0.04 × 10²¹ V/m² where it is small.", "Where the asymmetry is near 1, Vzz's sign and axis say little."]}, "run_times": {"this_property": ["r²SCAN single point with electric field gradients (13 atoms, 864 k-points): 4.4 min on 4 vCPUs (Intel Xeon).", "r²SCAN single point with electric field gradients on a coarser k-mesh as a check (13 atoms, 384 k-points): 81 s on 4 vCPUs (Intel Xeon).", "r²SCAN single point (13 atoms, 384 k-points): 25 s on 16 vCPUs (Intel Xeon).", "Together these used 30 vCPU-minutes."]}}